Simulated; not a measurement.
{"formula": "Bi2CoRhO6", "space_group": "P2_1/c", "property": "relaxed structure and formation energy", "method": {"name": "r²SCAN+U (U = 2.3 eV on Co)", "program": "dft", "known_error": "On oxides and halides with a U in our tests, it missed measured formation enthalpies by 0.03 eV per atom and volumes by 1% on average. Its competing phases and elements may have used any of our builds. Put on one zero, their energies agreed within 0.13 meV per atom in nine of ten, but about one magnetic run in fifty ended in another state."}, "notes": ["The values with spin–orbit coupling rest on a further run, with no atom moved and the spins started along c. All the others leave it out. In our tests on four compounds of Pb, formation energies lay 0.12 eV per atom below measured enthalpies on average without the coupling, and 0.03 below with it.", "The hull is built from a list of measured and predicted phases of these elements, in the same method. Most of those were relaxed by a learned potential and then loosely by DFT, which in a few left the potential's cell as it was.", "The energies of the metals with a U, and of O₂, F₂ and Cl₂, each have a shift that is fitted to measured formation enthalpies.", "The states at the Fermi level are averaged over about 0.1 eV.", "A label such as O1 counts that element's sites, in the structure's order.", "The formation energy is relative to rhombohedral Bi, Co's fitted energy, fcc Rh and O₂'s fitted energy.", "Our list of phases has no other structure of this formula, so none was compared.", "The magnetic orders were compared without spin–orbit coupling, which is strong on Rh, and can change which is lowest.", "r²SCAN+U can choose the wrong magnetic order, or give one to a crystal that really has none."], "caution": "Some of these results are doubtful; see the notes after them.", "values": {"formation_energy_eV_per_atom": -1.226, "energy_above_hull_meV_per_atom": 49, "band_gap_eV": 0.0, "states_at_fermi_level_per_eV_per_atom": 0.25, "unenhanced_sommerfeld_coefficient_mJ_per_K2_per_mol_of_atoms": 0.59, "density_g_per_cm3": 9.16, "volume_Å3_per_atom": 12.25, "magnetic_order": "ferrimagnetic", "kind_of_order_is_decided_in_this_method": true, "net_moment_μB_per_formula_unit": 2.0, "formation_energy_with_spin_orbit_eV_per_atom": -1.133, "band_gap_with_spin_orbit_eV": 0.0, "states_at_fermi_level_with_spin_orbit_per_eV_per_atom": 0.28, "dimensions_of_bonding": 3, "is_polar": false, "nearest_neighbours_Å": {"Rh–O": 2.0, "Co–O": 2.06, "Bi–O": 2.27}, "neighbours": {"Bi": "8 O (6 at 2.27 to 2.48 and 2 at 2.90 to 2.93 Å) [1 more O at 3.32 Å]", "Co": "6 O (2 at 2.06, 2 at 2.12 and 2 at 2.15 Å) [CoO₆ octahedron, angles 83 to 97°]", "Rh": "6 O (2 at 2.00, 2 at 2.01 and 2 at 2.04 Å) [RhO₆ octahedron, angles 85 to 95°]", "O1": "1 Rh at 2.01 Å, 1 Co at 2.06 Å and 2 Bi at 2.27 and 2.38 Å", "O2": "1 Rh at 2.04 Å, 1 Co at 2.12 Å and 3 Bi (1 at 2.30, 1 at 2.41 and 1 at 2.93 Å)", "O3": "1 Rh at 2.00 Å, 1 Co at 2.15 Å (Rh–O–Co 146°) and 3 Bi (1 at 2.44, 1 at 2.48 and 1 at 2.90 Å)"}, "shortest_distances_of_other_pairs_Å": {"Bi–Co": 3.12, "Bi–Rh": 3.24, "Bi–Bi": 3.72, "Co–Rh": 3.88}, "lowest_mixture_of_other_formulas": [{"formula": "Bi2O3", "space_group": "P2_1/c", "share_of_atoms": 0.357, "formation_energy_eV_per_atom": -1.373, "structure_is_from": "the Materials Project"}, {"formula": "Bi12Rh12O41", "space_group": "Imm2", "share_of_atoms": 0.309, "formation_energy_eV_per_atom": -1.224, "structure_is_from": "the Materials Project"}, {"formula": "Co3O4", "space_group": "Fd-3m", "share_of_atoms": 0.183, "formation_energy_eV_per_atom": -1.309, "structure_is_from": "the Materials Project"}, {"formula": "CoRh2O4", "space_group": "Fd-3m", "share_of_atoms": 0.15, "formation_energy_eV_per_atom": -1.107, "structure_is_from": "the Materials Project"}], "energy_above_that_mixture_meV_per_atom": 49}, "structure": {"cell": {"a": 5.45, "b": 5.788, "c": 9.409, "beta": 124.4}, "sites": [["Bi", "4e", 0.2434, 0.0628, 0.735], ["Co", "2a", 0, 0, 0], ["Rh", "2d", 0.5, 0, 0.5], ["O", "4e", 0.1486, 0.0415, 0.2547], ["O", "4e", 0.2095, 0.6782, 0.0298], ["O", "4e", 0.37, 0.2168, 0.0632]], "relaxed_in": "r²SCAN+U (U = 2.3 eV on Co)", "before_relaxation": {"source": "a calculated one from the Open Quantum Materials Database", "space_group": "P2_1/c", "cell": {"a": 5.431, "b": 5.699, "c": 9.447, "beta": 124.81}, "sites": [["Bi", "4e", 0.2625, 0.0593, 0.7497], ["Co", "2a", 0, 0, 0], ["Rh", "2d", 0.5, 0, 0.5], ["O", "4e", 0.1413, 0.0396, 0.2526], ["O", "4e", 0.2414, 0.6934, 0.0505], ["O", "4e", 0.3654, 0.1986, 0.0503]]}}, "notes_on_the_results": {"notes": ["DFT reaches this structure both by itself and after a learned potential has taken the relaxation's first steps. No distortion of lower symmetry was looked for, except any that an order of spins or orbitals brings, so the crystal may be unstable against one.", "Through its 8 O, Bi shares faces with 1 Co and 1 Rh, edges with 4 Bi, 2 Co and 2 Rh, and corners with 6 Bi, 1 Co and 1 Rh. Through its 6 O, Co shares faces with 2 Bi, edges with 4 Bi, and corners with 2 Bi and 6 Rh. Through its 6 O, Rh shares faces with 2 Bi, edges with 4 Bi, and corners with 2 Bi and 6 Co.", "Occupations of the d shells' natural orbitals, out of 1 for each spin, with U = 2.3 eV on Co: Co, majority 1.00, 0.99 × 2, 0.98 × 2 and minority 0.99 × 2, 0.14, 0.12, 0.05.", "The electrons with a U may settle in several states, and this is the lowest that a search found in this cell.", "It has no gap, as the valence and conduction bands overlap, by at least 0.36 eV.", "With spin–orbit coupling it has no gap, as the valence and conduction bands, of both spins together, overlap by at least 0.38 eV. Without it there is none, as they overlap by at least 0.36 eV. The two overlaps come from different k-points, so a change in them needn't all be the coupling's.", "The crystal comes out as a metal with its U, which suits insulators: a U favours moments, and an order of charges or orbitals that would open a gap can be missed."]}, "run_times": {"relaxation_and_ground_state": ["The learned potential PET-OMat, first guess at the structure, which DFT may not use (20 atoms): 9 s on 4 vCPUs (Intel Xeon).", "r²SCAN+U single point, 7 runs (20 atoms, spin-polarised): from 17 s (24 k-points, light settings) to 33 s (36 k-points) on 4 vCPUs (AMD EPYC), summing to 2.8 min.", "r²SCAN+U single point, 31 runs: from 9 s (20 atoms, 120 k-points, light settings) to 7.0 min (80 atoms, 128 k-points, spin-polarised) on 16 vCPUs (AMD EPYC), summing to 32 min.", "r²SCAN+U search for the lowest filling of the orbitals, 3 runs (20 atoms, 12 k-points, spin-polarised, light settings): 26 s to 2.6 min each on 4 vCPUs (AMD EPYC), summing to 4.3 min.", "r²SCAN+U relaxation, 7 runs: from 32 s (20 atoms, 72 k-points, spin-polarised, 8 steps) to 7.5 min (80 atoms, 50 k-points, spin-polarised, 6 steps) on 16 vCPUs (AMD EPYC), summing to 16 min.", "r²SCAN+U single point with band energies, 4 runs (20 atoms, 512 k-points, spin-polarised): from 38 s (bands at 14 k-points) to 97 s (bands at 272 k-points) on 16 vCPUs (AMD EPYC), summing to 3.7 min.", "r²SCAN+U single point with density of states (20 atoms, 72 k-points, 576-point k-mesh for the density of states, spin-polarised): 40 s on 16 vCPUs (AMD EPYC).", "r²SCAN+U+SOC single point with density of states (20 atoms, 72 k-points, 576-point k-mesh for the density of states): 1.8 min on 16 vCPUs (AMD EPYC).", "r²SCAN+U+SOC single point with band energies (20 atoms, 72 k-points, bands at 21 k-points): 42 s on 16 vCPUs (AMD EPYC).", "Together these used 15 vCPU-hours."]}}